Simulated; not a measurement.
{"formula": "RbCuZrTe3", "space_group": "P2_1/m", "property": "electric field gradients and quadrupole couplings", "method": {"name": "r²SCAN+rVV10", "program": "dft", "known_error": "In our tests on 74 crystals, 83 quadrupole couplings of various elements lay typically 10% from the measured ones, and within 25% four times in five, though small ones can be far off."}, "notes": ["The gradients are for atoms at rest. Vzz is the tensor's principal value of largest size. A coupling is the size of eQVzz/h, for the isotope's tabulated quadrupole moment Q (Stone, IAEA, INDC(NDS)-0833, 2021). A site's number counts its element's sites in the structure's order.", "Spin–orbit coupling is left out, which can move the gradients at and beside Te. In our tests it moved some heavy elements' by next to nothing, and Bi's in Bi₂Se₃ by over half.", "The remaining notes are on the crystal's structure and ground state.", "r²SCAN+rVV10 puts Cu's and Ag's filled d levels too high, so such a compound's gap is typically 0.6 to 1.1 eV too narrow, and can close.", "With spin–orbit coupling a gap in r²SCAN+rVV10 is usually too narrow, so it needn't be nearer the real one than the gap without."], "values": {"sites": {"Rb": {"Vzz_1e21_V_per_m2": -2.23, "asymmetry": 0.13, "isotope": "87Rb", "quadrupole_coupling_size_MHz": 7.2, "highest_NQR_line_MHz": 3.61}, "Cu": {"Vzz_1e21_V_per_m2": 2.06, "asymmetry": 0.07, "Vzz_axis": "at 18° to its shortest bond (to Te)", "isotope": "63Cu", "quadrupole_coupling_size_MHz": 11.0, "highest_NQR_line_MHz": 5.49}, "Zr": {"Vzz_1e21_V_per_m2": -3.86, "asymmetry": 0.05, "isotope": "91Zr", "quadrupole_coupling_size_MHz": 16.4, "highest_NQR_line_MHz": 4.93}, "Te1": {"Vzz_1e21_V_per_m2": 13.2, "asymmetry": 0.4}, "Te2": {"Vzz_1e21_V_per_m2": -5.67, "asymmetry": 0.38}, "Te3": {"Vzz_1e21_V_per_m2": -15.0, "asymmetry": 0.27}}}, "structure": {"cell": {"a": 9.531, "b": 4.159, "c": 10.331, "beta": 112.85}, "sites": [["Rb", "2e", 0.2334, 0.25, 0.2604], ["Cu", "2e", 0.0854, 0.25, 0.602], ["Zr", "2e", 0.6954, 0.25, 0.1666], ["Te", "2e", 0.1058, 0.25, 0.861], ["Te", "2e", 0.531, 0.25, 0.8532], ["Te", "2e", 0.7834, 0.25, 0.4598]], "relaxed_in": "r²SCAN+rVV10", "starting_structure": "a calculated one from the Alexandria database"}, "ground_state": {"method": "r²SCAN+rVV10", "program": "dft", "energy_above_hull_meV_per_atom": 0, "magnetic_order": "none"}, "notes_on_the_results": {"notes": ["By Löwdin's projections, Cu's d orbitals hold 9.80 electrons, and dxy + dx²−y² − (dxz + dyz)/2 − dz² is +0.03, with z along the axis of Vzz. These counts move charge from anions to cations, so they compare only between sites with like neighbours, and to about 0.03 electron. A positive imbalance makes Vzz more positive, but uneven p orbitals, which aren't counted, often outweigh it.", "The remaining notes are on the crystal's structure and ground state.", "Spin–orbit coupling takes the ground state's density of states at the Fermi level from 0.00 to 0.03 per eV per atom."]}, "run_times": {"this_property": ["r²SCAN+rVV10 single point with electric field gradients (12 atoms, 120 k-points): 18 s on 16 vCPUs (Intel Xeon).", "r²SCAN+rVV10 single point (12 atoms, 120 k-points): 26 s on 16 vCPUs (Intel Xeon).", "Together these used 12 vCPU-minutes."]}}